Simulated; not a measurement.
{"formula": "Ag2Sn", "space_group": "C2/m", "property": "relaxed structure and formation energy", "method": {"name": "r²SCAN", "program": "dft", "known_error": "On alloys and other crystals with few anions or none in our tests, it missed measured formation enthalpies by 0.05 eV per atom and volumes by 1.5% on average. Its competing phases and elements may have used any of our builds. Put on one zero, their energies agreed within 0.13 meV per atom in nine of ten, but about one magnetic run in fifty ended in another state."}, "notes": ["A learned potential took the relaxation's first steps, and DFT finished it. No distortion of lower symmetry was looked for, except any that an order of spins or orbitals brings, so the crystal may be unstable against one.", "The values with spin–orbit coupling rest on a further run, with no atom moved. All the others leave it out.", "The hull is built from a list of measured and predicted phases of these elements, in the same method. Most of those were relaxed by a learned potential and then loosely by DFT, which in a few left the potential's cell as it was.", "In our tests the cohesive energies of 22 transition metals missed by 0.4 eV per atom on average, and a compound carries its elements' errors in proportion.", "The states at the Fermi level are averaged over about 0.1 eV.", "A label such as Ag1 counts that element's sites, in the structure's order.", "The formation energy is relative to fcc Ag and grey Sn.", "r²SCAN puts grey tin, the reference for Sn, about 0.1 eV per atom too far below white tin, the metal (against the real difference in Mehl et al., arXiv:2010.07168). So a metal's formation energy can be about 0.1 eV too high for each Sn atom, as our fit to measured intermetallics also finds, with a wide scatter. That changes its energy above the hull only where elemental Sn is a competing phase."], "caution": "Some of these results are doubtful; see the notes after them.", "structure": {"cell": {"a": 9.39, "b": 4.225, "c": 6.377, "beta": 109.58}, "sites": [["Ag", "2a", 0, 0, 0], ["Ag", "2c", 0, 0, 0.5], ["Ag", "4i", 0.3332, 0, 0.1642], ["Sn", "4i", 0.3366, 0, 0.69]], "relaxed_in": "r²SCAN", "before_relaxation": {"source": "a calculated one from the Alexandria database", "space_group": "C2/m", "cell": {"a": 9.539, "b": 4.256, "c": 6.377, "beta": 108.85}, "sites": [["Ag", "2a", 0, 0, 0], ["Ag", "2c", 0, 0, 0.5], ["Ag", "4i", 0.3318, 0, 0.1655], ["Sn", "4i", 0.339, 0, 0.6897]]}}, "values": {"formation_energy_eV_per_atom": 0.087, "energy_above_hull_meV_per_atom": 87, "cohesive_energy_eV_per_atom": 2.91, "band_gap_eV": 0.0, "states_at_fermi_level_per_eV_per_atom": 0.3, "unenhanced_sommerfeld_coefficient_mJ_per_K2_per_mol_of_atoms": 0.71, "density_g_per_cm3": 9.32, "volume_Å3_per_atom": 19.86, "magnetic_order": "none", "formation_energy_with_spin_orbit_eV_per_atom": 0.09, "band_gap_with_spin_orbit_eV": 0.0, "states_at_fermi_level_with_spin_orbit_per_eV_per_atom": 0.3, "dimensions_of_bonding": 3, "is_polar": false, "nearest_neighbours_Å": {"Ag–Sn": 2.92, "Ag–Ag": 2.95}, "neighbours": {"Ag1": "8 Ag (2 at 2.95, 4 at 3.02 and 2 at 3.19 Å) and 4 Sn at 2.95 Å [cuboctahedron]", "Ag2": "6 Sn (2 at 2.98 and 4 at 3.09 Å) and 6 Ag (4 at 3.04 and 2 at 3.19 Å) [cuboctahedron]", "Ag3": "5 Sn at 2.92 to 3.34 Å and 7 Ag (1 at 2.95, 4 at 3.02 and 2 at 3.04 Å) [cuboctahedron]", "Sn": "10 Ag at 2.92 to 3.34 Å and 2 Sn at 3.22 Å [cuboctahedron]"}, "lowest_mixture_of_other_formulas": [{"formula": "Ag", "share_of_atoms": 0.667}, {"formula": "Sn", "share_of_atoms": 0.333}], "energy_above_that_mixture_meV_per_atom": 87}, "notes_on_the_results": {"notes": ["Another structure of this formula, one from OQMD in space group Pnma, lies 2 meV per atom below the crystal, which counts as a tie, and has nearly the same volume.", "No lower state came from starting with parallel spins."]}, "run_times": {"relaxation_and_ground_state": ["The learned potential PET-MAD, first guess at the structure, which DFT may not use (6 atoms): 12 s on 4 vCPUs (AMD EPYC).", "r²SCAN single point, 5 runs (6 atoms): from 10 s (72 k-points, spin-polarised) to 15 s (810 k-points) on 4 vCPUs, summing to 66 s.", "r²SCAN relaxation, 2 runs (6 atoms): 13 s (288 k-points, 10 steps) and 19 s (810 k-points, 5 steps) on 16 vCPUs.", "r²SCAN single point with band energies (6 atoms, 400 k-points, bands at 546 k-points): 11 s on 16 vCPUs (Intel Xeon).", "r²SCAN single point with density of states (6 atoms, 192 k-points, 1,536-point k-mesh for the density of states): 9 s on 16 vCPUs (AMD EPYC).", "r²SCAN+SOC single point with density of states (6 atoms, 192 k-points, 1,536-point k-mesh for the density of states): 23 s on 16 vCPUs (AMD EPYC).", "Together these used 25 vCPU-minutes."]}}